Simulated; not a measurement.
{"formula": "C6H3ONCl4", "space_group": "P-1", "property": "relaxed structure and formation energy", "method": {"name": "r²SCAN+rVV10", "program": "dft", "known_error": "On molecular and organic crystals with hydrogen in our tests, none with a Hubbard U, it put 14 formation energies 0.1 eV per atom below their measured enthalpies, and made volumes 5% too small, on average. Its competing phases and elements may have used any of our builds. Put on one zero, their energies agreed within 0.13 meV per atom in nine of ten, but about one magnetic run in fifty ended in another state."}, "notes": ["The hull is built from a list of measured and predicted phases of these elements, in the same method. Most of those were relaxed by a learned potential and then loosely by DFT, which in a few left the potential's cell as it was.", "The formation energy leaves out zero-point energy, which matters with so much hydrogen, and in our tests those of compounds rich in N–H bonds lay 0.06 to 0.19 eV per atom below their measured enthalpies.", "The cohesive energy is relative to free atoms, and not to free molecules.", "An organic compound can lie far above the hull and still keep, since its bonds change only over high barriers.", "A label such as C1 counts that element's sites, in the structure's order.", "The formation energy is relative to graphite, H₂ molecules, O₂ molecules, N₂ molecules and Cl₂ molecules.", "In a crystal of molecules, the gap in r²SCAN+rVV10 was typically 35 to 45% narrower than by G₀W₀ in our tests."], "values": {"formation_energy_eV_per_atom": -0.203, "energy_above_hull_meV_per_atom": 235, "cohesive_energy_eV_per_atom": 4.61, "band_gap_eV": 2.39, "gap_is_direct": false, "least_direct_gap_eV": 2.58, "density_g_per_cm3": 1.86, "volume_Å3_per_atom": 14.69, "magnetic_order": "none", "dimensions_of_bonding": 0, "is_polar": false, "nearest_neighbours_Å": {"H–N": 1.02, "C–H": 1.08, "C–O": 1.22, "C–N": 1.34, "C–C": 1.39, "C–Cl": 1.71}, "neighbours": {"C1": "2 C at 1.39 and 1.40 Å (109° apart) and 1 Cl at 1.71 Å", "C2": "1 H at 1.08 Å and 2 C at 1.39 and 1.40 Å (C–C–C 106°)", "C3": "1 H at 1.08 Å, 1 N at 1.34 Å and 1 C at 1.40 Å (N–C–C 107°)", "C4": "1 N at 1.38 Å and 2 C at 1.40 and 1.43 Å", "C5": "1 C at 1.56 Å and 3 Cl (1 at 1.77 and 2 at 1.78 Å)", "C6": "1 O at 1.22 Å and 2 C at 1.43 and 1.56 Å", "H1 and H2": "1 C at 1.08 Å", "H3": "1 N at 1.02 Å, facing 1 O at 1.82 Å (N–H···O 164°)", "O": "1 C at 1.22 Å", "N": "1 H at 1.02 Å and 2 C at 1.34 and 1.38 Å (C–N–C 110°)", "Cl1, Cl2, Cl3 and Cl4": "1 C at 1.71 to 1.78 Å"}, "lowest_mixture_of_other_formulas": [{"formula": "NH4Cl", "space_group": "P-43m", "share_of_atoms": 0.3, "formation_energy_eV_per_atom": -0.706, "structure_is_from": "the Materials Project"}, {"formula": "C", "share_of_atoms": 0.294}, {"formula": "C2Cl6", "space_group": "Pnma", "share_of_atoms": 0.289, "formation_energy_eV_per_atom": -0.301, "structure_is_from": "the Materials Project"}, {"formula": "CO2", "space_group": "Pa-3", "share_of_atoms": 0.1, "formation_energy_eV_per_atom": -1.384, "structure_is_from": "the Materials Project"}, {"formula": "N2", "space_group": "P4_2/mnm", "share_of_atoms": 0.017, "formation_energy_eV_per_atom": -0.047, "structure_is_from": "the Materials Project"}], "energy_above_that_mixture_meV_per_atom": 235}, "measured": ["The calculation began from the structure of COD 4121744 (doi:10.1021/ja5031744).", "Measured: volume 15.22 Å³/atom (100 K, diffraction)."], "structure": {"cell": {"a": 6.058, "b": 8.427, "c": 9.099, "alpha": 91.36, "beta": 106.98, "gamma": 96.35}, "sites": [["C", "2i", 0.0091, 0.1028, 0.2485], ["C", "2i", 0.091, 0.9561, 0.2845], ["C", "2i", 0.1116, 0.1711, 0.1423], ["C", "2i", 0.2437, 0.9364, 0.1977], ["C", "2i", 0.3899, 0.6652, 0.2773], ["C", "2i", 0.3797, 0.8137, 0.1774], ["H", "2i", 0.0448, 0.8751, 0.3635], ["H", "2i", 0.0927, 0.2832, 0.0883], ["H", "2i", 0.3516, 0.0886, 0.0417], ["O", "2i", 0.4949, 0.8219, 0.0869], ["N", "2i", 0.2509, 0.0695, 0.1134], ["Cl", "2i", 0.1076, 0.5798, 0.277], ["Cl", "2i", 0.1862, 0.8137, 0.6798], ["Cl", "2i", 0.4376, 0.2656, 0.5326], ["Cl", "2i", 0.476, 0.4825, 0.7938]], "relaxed_in": "r²SCAN+rVV10", "before_relaxation": {"source": "a measured one from the Crystallography Open Database", "space_group": "P-1", "cell": {"a": 6.073, "b": 8.673, "c": 9.202, "alpha": 90.85, "beta": 109, "gamma": 94.18}, "sites": [["C", "2i", 0.0243, 0.1123, 0.2511], ["C", "2i", 0.1042, 0.9662, 0.2847], ["C", "2i", 0.121, 0.1771, 0.1466], ["C", "2i", 0.2501, 0.9435, 0.1973], ["C", "2i", 0.3812, 0.6702, 0.2679], ["C", "2i", 0.3807, 0.8186, 0.175], ["H", "2i", 0.0671, 0.8961, 0.3533], ["H", "2i", 0.0962, 0.2763, 0.1047], ["H", "2i", 0.342, 0.091, 0.059], ["O", "2i", 0.4956, 0.824, 0.0879], ["N", "2i", 0.2559, 0.0743, 0.1154], ["Cl", "2i", 0.0926, 0.5965, 0.2492], ["Cl", "2i", 0.1654, 0.8012, 0.6754], ["Cl", "2i", 0.4597, 0.2788, 0.5362], ["Cl", "2i", 0.4813, 0.4753, 0.7973]]}}, "notes_on_the_results": {"notes": ["DFT reaches this structure both by itself and after a learned potential has taken the relaxation's first steps. No distortion of lower symmetry was looked for, except any that an order of spins or orbitals brings, so the crystal may be unstable against one.", "The strongest bonds, judged by their lengths, form separate C₆H₃ONCl₄ groups, and the shortest contact between those is H–O at 1.82 Å. Between atoms other than H it is O–N at 2.82 Å.", "No moments survive from a start with parallel spins.", "The band gap is indirect, from the zone-boundary point k = (0, 0.5, 0) to the zone-boundary point k = (−0.5, 0.5, 0.5). The least direct gap lies at a point near k = (−0.1, 0.04, 0.29). Here k is in the reciprocal axes of the conventional cell."]}, "run_times": {"relaxation_and_ground_state": ["The learned potential PET-MAD, first guess at the structure, which DFT may not use (30 atoms): 27 s on 4 vCPUs (AMD EPYC).", "r²SCAN+rVV10 single point, 2 runs (30 atoms, 24 k-points, spin-polarised): 6 to 12 s each on 16 vCPUs.", "r²SCAN+rVV10 relaxation, 5 runs (30 atoms): from 16 s (24 k-points, 2 steps) to 25 s (96 k-points, 2 steps) on 16 vCPUs, summing to 1.7 min.", "r²SCAN+rVV10 single point with band energies, 2 runs (30 atoms, 24 k-points): 19 s (bands at 69 k-points) and 45 s (bands at 105 k-points) on 16 vCPUs (Intel Xeon).", "Together these used 51 vCPU-minutes."]}}